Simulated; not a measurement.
{"formula": "Hf3Co2RhAl3", "space_group": "P-62m", "property": "magnetic ground state among collinear orders", "method": {"name": "r²SCAN", "program": "dft", "known_error": "On metals of V to Ni other than oxides and halides in our tests, it told rightly whether a magnet has a net moment or is an antiferromagnet in 82 of 96, made strong magnets' net moments 14% too large on average, and gave moments to 13 of 22 that have no magnetic order. Its competing phases and elements may have used any of our builds. Put on one zero, their energies agreed within 0.13 meV per atom in nine of ten, but about one magnetic run in fifty ended in another state."}, "notes": ["The moments are spins alone, and a site's is that within a sphere whose radius is about 0.4 of its atom's shortest bond.", "The values with spin–orbit coupling rest on a further run, with no atom moved and the spins started along c. All the others leave it out.", "r²SCAN puts the magnetic metals Cr, Fe and Co too low in energy beside many of their compounds, so one that has been made can seem unstable, most of all where that element is among its competing phases.", "Plain r²SCAN's moments in the antiferromagnetic metals that we tested were about right where the measured ones are large, but 1 to 2 μB too high where those are about 2 μB or less. Plain r²SCAN also gives moments, small or large, to many metals that have no magnetic order."], "caution": "Some of these results are doubtful; see the notes after them.", "structure": {"cell": {"a": 7.014, "c": 3.357}, "sites": [["Hf", "3f", 0.409, 0, 0], ["Co", "2d", "1/3", "2/3", 0.5], ["Rh", "1a", 0, 0, 0], ["Al", "3g", 0.7359, 0, 0.5]], "relaxed_in": "r²SCAN", "starting_structure": "a calculated one from the Open Quantum Materials Database"}, "values": {"magnetic_order": "antiferromagnetic", "kind_of_order_is_decided_in_this_method": true, "net_moment_μB_per_formula_unit": 0.0, "site_moments_μB": {"Co": [1.01, -1.01]}, "with_spin_orbit": {"sizes_of_spin_moments_μB": {"Co": 1.0}}, "without_it_on_the_same_k_points": {"sizes_of_spin_moments_μB": {"Co": 1.01}}, "list_of_orders": [{"order": "the ground state's order (spins opposed in none of the Co–Co pairs at 3.33 Å and all at 4.06 Å)", "energy_meV_per_magnetic_atom": -37}, {"order": "spins opposed in none of the Co–Co pairs at 3.33 Å and 2/3 at 4.06 Å", "energy_meV_per_magnetic_atom": -21}, {"order": "spins opposed in none of the Co–Co pairs at 3.33 Å and 1/3 at 4.06 Å (0.8 μB on Co)", "energy_meV_per_magnetic_atom": -7.6}, {"order": "parallel spins (0.7 μB on Co)", "energy_meV_per_magnetic_atom": 0}, {"order": "spins opposed in all of the Co–Co pairs at 3.33 Å and all at 4.06 Å (0.4 μB on Co)", "energy_meV_per_magnetic_atom": 31}]}, "ground_state": {"method": "r²SCAN", "program": "dft", "energy_above_hull_meV_per_atom": 20}, "notes_on_the_results": {"notes": ["By their coarse meshes of k-points, the list's energies can be several meV off.", "Spins are parallel out to 3.36 Å, and opposed in all of the Co–Co pairs at 4.05 Å and in all at 5.26 Å. The spins form alternating (100) layers, 2.0 to 4.0 Å apart.", "This is the lowest state found from 11 collinear starts. The list's distances and energies, per Co, are from rougher runs with fewer k-points, on the structure relaxed from parallel spins. With the two compared states relaxed and with the full k-points, this state lies 42 meV per Co below parallel spins. The list leaves out further states, from +19.0 up."]}}